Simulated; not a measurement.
{"formula": "SrRuSn3", "space_group": "I4mm", "property": "Mössbauer parameters", "of": {"nucleus": "99Ru"}, "method": {"name": "r²SCAN", "program": "dft", "known_error": "In our tests its isomer shifts missed 11 measured ones by 0.06 mm/s on average, of a range of 1.9."}, "notes": ["The parameters are for atoms at rest. Velocities are for the γ ray of 89.4 keV. The coupling is eQVzz, for the excited level's tabulated quadrupole moment Q of +231 mb (Stone, IAEA, INDC(NDS)-0833, 2021).", "The isomer shift is against Ru metal, from the density at the nucleus by a straight line that is fitted to the measured shifts of 11 sites. Four of those are complex ions, which we calculated in salts of our own choice. We haven't compared this nucleus's calculated couplings with measured ones.", "Spin–orbit coupling is left out, which can move the gradients at and beside Sn. In our tests it moved some heavy elements' by next to nothing, and Bi's in Bi₂Se₃ by over half."], "structure": {"cell": {"a": 4.833, "c": 11.097}, "sites": [["Sr", "2a", 0, 0, 0], ["Ru", "2a", 0, 0, 0.3418], ["Sn", "2a", 0, 0, 0.5694], ["Sn", "4b", 0, 0.5, 0.2511]], "relaxed_in": "r²SCAN", "starting_structure": "a calculated one from the Alexandria database"}, "values": {"sites": {"Ru": {"isomer_shift_mm_per_s": -0.47, "quadrupole_coupling_mm_per_s": 0.24, "Vzz_1e21_V_per_m2": 3.04, "asymmetry": 0, "Vzz_axis": "along c (towards a neighbouring Sn)"}}}, "ground_state": {"method": "r²SCAN", "program": "dft", "energy_above_hull_meV_per_atom": 50, "magnetic_order": "none"}, "notes_on_the_results": {"notes": ["By Löwdin's projections, Ru's d orbitals hold 7.65 electrons, and dxy + dx²−y² − (dxz + dyz)/2 − dz² is +0.01, with z along the axis of Vzz. These counts move charge from anions to cations, so they compare only between sites with like neighbours, and to about 0.03 electron. A positive imbalance makes Vzz more positive, but uneven p orbitals, which aren't counted, often outweigh it.", "The remaining notes are on the crystal's structure and ground state.", "Another structure of this formula, one built by analogy with a form of PrRuSn₃, in space group Pm-3n, lies 50 meV per atom below the crystal."]}, "run_times": {"this_property": ["r²SCAN single point with electric field gradients, 2 runs (5 atoms): 23 s (1,600 k-points) and 69 s (3,200 k-points) on 4 vCPUs.", "r²SCAN single point (5 atoms, 800 k-points): 22 s on 4 vCPUs (AMD EPYC).", "Together these used 7.6 vCPU-minutes."]}}